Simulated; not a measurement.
{"formula": "La2PdAu3Zn4", "space_group": "P-4m2", "property": "Bader charges", "method": {"name": "r²SCAN, with Bader's analysis of the density", "program": "our DFT code", "known_error": "In our tests on over 100 crystals, our DFT code's and VASP's mean charges of an element differed by 0.01 e in the median, and by about 0.3 e at most, in perchlorates, where our DFT code's match a calculation with all the electrons."}, "notes": ["Sites are numbered by element in the order of the structure's list, and are given only where an element's atoms differ by 0.05 e or more.", "A Bader charge is not an oxidation state: in a salt it's usually smaller, and in an alloy it also counts how the atoms share the space.", "Our own script averages the atoms' charges, and gives any maximum of the density on a bond between two like atoms of a non-metal or metalloid to those atoms.", "Electrons between the atoms, as in an electride, count as an atom's unless the density has a maximum there.", "The values leave out spin–orbit coupling."], "values": {"mean_charges_e": {"La": 1.65, "Pd": -0.72, "Au": -1.16, "Zn": 0.22}, "charges_of_unlike_sites_e": {"Au1": -0.97, "Au2": -1.25}, "mean_basin_volumes_Å3": {"La": 22.7, "Pd": 21.3, "Au": 26.0, "Zn": 14.8}}, "structure": {"cell": {"a": 4.468, "c": 10.196}, "sites": [["La", "2g", 0, 0.5, 0.2451], ["Pd", "1a", 0, 0, 0], ["Au", "1b", 0.5, 0.5, 0], ["Au", "2g", 0, 0.5, 0.6315], ["Zn", "1c", 0.5, 0.5, 0.5], ["Zn", "1d", 0, 0, 0.5], ["Zn", "2g", 0, 0.5, 0.8793]], "relaxed_in": "r²SCAN", "starting_structure": "a calculated one from the Alexandria database"}, "ground_state": {"method": "r²SCAN", "program": "our DFT code", "energy_above_hull_meV_per_atom": 27, "magnetic_order": "none"}, "run_times": {"this_property": ["Our DFT code, r²SCAN single point with Bader charges (10 atoms, 432 k-points): 55 s on 4 vCPUs (Intel Xeon)."]}}